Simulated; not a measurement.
{"formula": "YZnPO", "space_group": "R-3m", "property": "band gap", "method": {"name": "HSE06, without phonons or spin–orbit coupling, but for the values that name the coupling", "program": "dft", "known_error": "In our tests on 150 semiconductors to which it gave 1 to 4 eV, HSE06 missed the measured gap by 0.3 eV on average, and was up to about 1 eV too narrow in ionic ones."}, "notes": ["Coordinates of k are in the reciprocal axes of the conventional cell."], "caution": "The crystal's structure or ground state is in some doubt; see the notes after the results.", "structure": {"cell": {"a": 3.875, "c": 30.296}, "sites": [["Y", "6c", 0, 0, 0.1203], ["Zn", "6c", 0, 0, 0.3037], ["P", "6c", 0, 0, 0.3877], ["O", "6c", 0, 0, 0.1945]], "relaxed_in": "r²SCAN", "starting_structure": "a calculated one from the Materials Project"}, "values": {"band_gap_eV": 2.05, "gap_type": "indirect", "valence_top_at": "zone-boundary point k = (0, 0, 1.5)", "conduction_bottom_at": "Γ", "least_direct_gap_eV": 2.1, "least_direct_gap_at": "Γ", "band_gap_with_spin_orbit_eV": 2.03}, "ground_state": {"method": "r²SCAN", "program": "dft", "energy_above_hull_meV_per_atom": 0, "band_gap_eV": 1.57, "magnetic_order": "none"}, "notes_on_the_results": {"notes": ["The gap with spin–orbit coupling is HSE06's, less the 0.02 eV that the coupling takes from the gap in r²SCAN on this structure.", "The remaining notes are on the crystal's structure and ground state.", "Learned potentials relaxed some other structures of this formula and put them higher, and DFT didn't calculate them, so one may still be lower."]}, "run_times": {"this_property": ["HSE06 single point with band energies (8 atoms, 100 k-points, bands at 2 k-points): 25 s on 16 vCPUs (AMD EPYC).", "r²SCAN+SOC single point with band energies (8 atoms, 100 k-points, with a search for the band edges): 26 s on 16 vCPUs (AMD EPYC).", "Together these used 14 vCPU-minutes.", "Of these, the runs added for a study of the band edges with spin–orbit coupling used 6.9 vCPU-minutes."]}}